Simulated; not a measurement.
{"fragment": "Ta(CH3)2", "formula": "TaC2H6", "face": "ε-TaN(10-11)", "about": "Part of a network of reactions for the thermal atomic layer deposition of TaN on itself. The slab was cut from the crystal at rev-vdW-DF2's lattice (a = 5.210, c = 2.913 Å), and is 9.2 Å thick, with its lowest 58% of atoms held and N outermost. In rev-vdW-DF2 it had the lowest surface energy of 12 endings with the film's own formula, of 4 low-index faces that aren't polar, each in its smallest cell. In rev-vdW-DF2's tests of this slab with Cl, CO and an adatom, a finer k-mesh than the energies' moved an energy of adsorption by up to 0.02 eV (0.7%), a wider cell (where the site was the same) by 0.006 eV (0.3%), and more held layers by 0.03 eV (1.1%), where the percentages are of those energies' mean size. Vibrations are taken on a rigid slab, so by the reduced mass the stretch of a bond to one of its N, other than H's, can be a quarter or more too low. The film is taken to be this form of the crystal, though it may grow in another, or be amorphous.", "method": "Plane-wave PAW DFT. rev-vdW-DF2 made the structures and vibrations, from starts that learned potentials proposed, and r²SCAN+rVV10, optB88-vdW and RPBE are single points on those structures. optB88-vdW is close kin to rev-vdW-DF2, so their agreement shows little, and RPBE has no dispersion, so it binds large fragments too weakly. A star marks what is adsorbed. Each fragment is alone in its cell on a clean face, where a film that grows is crowded and rough. Energies are electronic, with no zero-point energy unless they say so. The slab is Ta48N48, with its lowest 56 atoms held, in a cell of 1.12 nm² by 25 Å, with a dipole correction. Its k-mesh is 2×2 shifted for structures and 3×3 shifted for energies, which are extrapolated from a Gaussian smearing of 0.2 eV. Each energy had a search for lower electronic states. rev-vdW-DF2's also tested for a magnet, and the other methods have spin only where it found one. Free molecules and solids were relaxed in rev-vdW-DF2 too, in cells and meshes of their own, and each method has one cutoff for them and the slab. Atoms count as bonded within 1.22 times the sum of their covalent radii plus 0.1 Å, and hollows of different stacking aren't told apart. Wavenumbers are with the slab held still, so by the reduced mass the stretch of a bond to one of its atoms is too low, by up to about half where that atom is much the lighter.", "search": "The learned potential PET-MAD relaxed 112 starts, which were made by docking it at random sites. It then tried 64 changes to the lowest. Another learned potential relaxed 144 more starts. DFT relaxed 4 of the proposed structures.", "known_errors": ["Against 9 binding energies of H, O and small molecules on Ru, Rh and Ir, derived from measurements, the mean absolute error was 0.33 eV (29% of the mean size) in rev-vdW-DF2, 0.49 (43%) in r²SCAN+rVV10, 0.33 (29%) in optB88-vdW and 0.29 (25%) in RPBE. In rev-vdW-DF2, all of them were too strong. RPBE's error is mostly that of NH₃ and two alkanes, which it binds too weakly or not at all. In rev-vdW-DF2, 7 differences between them of over 0.2 eV (0.61 on average) were 25% off, and 100% had the right sign. So rev-vdW-DF2 missed our pass mark (0.2 eV and 25%, with differences under 50% off and 85% right in sign). Trends between faces are barely tested. No measured case had a halogen, a precursor or a large ligand, or was on Mo or a compound.", "In all 26 whole reactions that were checked against tabulated enthalpies (of metal halides, carbonyls and RuO₄), all four methods put the way from the gaseous precursor to the film too far uphill, by a mean 1.6 to 1.9 eV a molecule (47% to 57% of the mean size). Their spread doesn't show this error, and how it's shared among the steps is unknown.", "A random 75 early fragments were searched again, about three times as hard and from another seed. In rev-vdW-DF2 that found a state over 0.1 eV lower (3% of a mean formation energy) in 6 of them, by at most 0.8 eV. The larger ones among them had had about 50 to 65 starts on PET-MAD, where later ones have 112."], "first_starts_that_became_something_else_on_PET-MAD": {"Ta(CH3)* + CH3*": 3, "TaH(CH3)* + CH2*": 1}, "formation_energy_eV": {"reaction": "Ta(solid) + 2 CH4(g) → Ta(CH3)2* + H2(g)", "rev-vdW-DF2": 0.42, "r²SCAN+rVV10": 0.33, "optB88-vdW": 0.34, "RPBE": 1.17, "range": "0.84 eV, 149% of their mean size (0.09 eV without RPBE)", "signs": "agree"}, "in_rev-vdW-DF2": {"bonded": "Ta to 2 N and 4 Ta; C to 1 Ta; H to 1 Ta", "bonds_to_the_slab_Å": {"Ta1–N(s)": [1.97, 2.07], "Ta1–Ta(s)": [2.81, 2.97, 3.1, 3.43], "C6–Ta(s)": [2.35], "H9–Ta(s)": [2.2]}, "own_bonds_Å": {"Ta1–C2": 2.19, "C2–H3": 1.1, "C2–H4": 1.11, "C2–H5": 1.1, "Ta1–C6": 2.31, "C6–H7": 1.1, "C6–H8": 1.11, "C6–H9": 1.13}, "bader_charge_e": 0.64, "bader_charges_e": {"Ta1": 1.69, "C2": -0.51, "H3": 0.0, "H4": -0.01, "H5": -0.01, "C6": -0.57, "H7": 0.03, "H8": 0.02, "H9": -0.0}, "work_function_eV": {"clean": 4.28, "with_it": 4.14}, "d_band_centre_of_the_bonded_atoms_when_clean_eV": 0.95, "largest_move_of_a_slab_atom_Å": 0.19, "wavenumbers_cm-1": "60 76 118 120 146 172 180 259 405 421 454 483 511 572 655 1142 1232 1312 1364 1374 1376 2709 2888 2894 2959 2968 2975", "poses_and_their_eV_above_it_on_the_structures_mesh": [["Ta to 2 N and 4 Ta; C to 1 Ta; H to 1 Ta", 0.0], ["Ta to 1 N and 4 Ta; C to 1 Ta (×2); H to 1 Ta", 0.24], ["Ta to 2 N and 4 Ta; C to 1 Ta (×2)", 0.25], ["Ta to 2 N and 4 Ta; C to 1 Ta", 0.27]], "structure_Å": "Ta1 0.00 0.00 1.02; C2 -0.70 0.57 3.02; H3 -0.27 1.54 3.34; H4 -0.45 -0.17 3.81; H5 -1.79 0.69 3.01; C6 2.16 0.00 1.85; H7 2.44 0.90 2.41; H8 1.72 -0.73 2.56; H9 3.11 -0.54 1.57; Ta(s) -1.58 0.22 -1.28; Ta(s) 0.37 2.83 -0.88; Ta(s) 0.41 -2.44 -0.86; N(s) 0.50 0.78 -0.83; Ta(s) 2.57 0.11 -0.46; N(s) -1.13 -1.38 0.18"}, "run_times": ["a search for a fragment's poses with the learned potential PET-MAD (105 atoms): 620 s on 16 vCPUs (AMD EPYC).", "relaxations with a learned potential, and not DFT (105 atoms): 41 s on one shared H100.", "rev-vdW-DF2 relaxation of a slab, 5 runs (96 to 105 atoms): 72 to 1,462 s each on 16 vCPUs (AMD EPYC, Intel Xeon).", "rev-vdW-DF2 single point on a slab, with a search for lower electronic states, 3 runs (96 to 105 atoms): 51 to 1,028 s each on 16 vCPUs (AMD EPYC, Intel Xeon).", "r²SCAN+rVV10 single point on a slab, with a search for lower electronic states, 2 runs (96 to 105 atoms): 328 to 514 s each on 16 vCPUs (AMD EPYC, Intel Xeon).", "optB88-vdW single point on a slab, with a search for lower electronic states, 2 runs (96 to 105 atoms): 78 to 126 s each on 16 vCPUs (AMD EPYC).", "RPBE single point on a slab, with a search for lower electronic states, 2 runs (96 to 105 atoms): 85 to 153 s each on 16 vCPUs (AMD EPYC, Intel Xeon).", "rev-vdW-DF2 force constants of an adsorbate by finite differences in the DFT code, 2 runs (105 atoms): 1,511 to 2,554 s each on 16 vCPUs (Intel Xeon)."]}